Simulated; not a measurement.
{"formula": "C8H20BNaO4", "space_group": "P2_12_12", "property": "lattice thermal conductivity", "of": {"temperature_K": 300}, "method": {"name": "the phonons' Boltzmann equation with three-phonon, four-phonon and isotope scattering, and wave-like tunnelling between branches, on forces from r²SCAN+rVV10", "program": "The DFT code, phono3py 4.13 and FourPhonon 1.3, with our own scripts for the force constants", "known_error": "In our tests near 300 K, some in PBEsol, crystals that were too anharmonic for this method or had imaginary modes came out at 0.3 to 4 times the measured value."}, "notes": ["An element's sites are numbered in the order in which the structure lists them.", "Wavevectors q are in the reciprocal axes of the conventional cell.", "The remaining notes are on the crystal's structure and ground state.", "The gap in r²SCAN+rVV10 is typically 20 to 30% too narrow, by our tests."], "caution": "Some of these results are doubtful; see the notes after them.", "values": {"conductivity_W_per_m_K": null}, "structure": {"cell": {"a": 7.314, "b": 14.923, "c": 5.731}, "sites": [["Na", "2a", 0, 0, 0.2377], ["H", "4c", 0.0425, 0.3021, 0.0833], ["H", "4c", 0.0773, 0.1865, 0.7308], ["H", "4c", 0.1181, 0.3743, 0.8584], ["H", "4c", 0.0826, 0.6292, 0.5438], ["H", "4c", 0.1166, 0.4533, 0.2463], ["H", "4c", 0.1252, 0.7376, 0.43], ["H", "4c", 0.2378, 0.1953, 0.341], ["H", "4c", 0.2301, 0.8724, 0.6429], ["H", "4c", 0.2683, 0.2927, 0.9747], ["H", "4c", 0.2537, 0.1163, 0.8349], ["B", "2a", 0, 0, 0.7371], ["C", "4c", 0.1596, 0.34, 0.0184], ["C", "4c", 0.1795, 0.1367, 0.6765], ["C", "4c", 0.1899, 0.6772, 0.4989], ["C", "4c", 0.227, 0.4069, 0.1969], ["O", "4c", 0.0923, 0.0617, 0.5759], ["O", "4c", 0.1251, 0.9549, 0.8992]], "relaxed_in": "r²SCAN+rVV10", "starting_structure": "a measured one from the Crystallography Open Database"}, "ground_state": {"method": "r²SCAN+rVV10", "program": "dft", "energy_above_hull_meV_per_atom": 108, "magnetic_order": "none"}, "notes_on_the_results": {"notes": ["The conductivity isn't settled, since at 300 K the calculated widths of its phonons are on average 76.2% of their frequencies, counting none as over 100%, and we trust this perturbation theory only up to 8%. Without four-phonon scattering, whose calculated rates are unsure once they are so high, the mean width would be 20.1%. The fitted force constants give no imaginary phonon.", "Much of the heat would pass by tunnelling between modes, which this method overestimates in a crystal of weakly bound layers, chains or molecules. The solution itself came to 10.2 W/(m K), as a mean over directions. That and the figures below may be far off, and count as no values. In our tests, crystals that were too anharmonic mostly came out at 0.4 to 0.9 times their measured conductivities, but CuI at 4 times. The force constants were fitted to the forces in 70 randomly displaced supercells, with Born charges found by perturbation theory with r²SCAN.", "By direction, the solution came to 10.7 W/(m K) along a, 10.6 along b and 9.23 along c. The lowest isn't settled, since much of it is tunnelling between modes, which this method overestimates across weakly bound layers or chains. The middle principal value, 10.6, may be too high, since 100% of it is tunnelling between modes, which this method overestimates across weakly bound chains or molecules.", "The heat capacity is 1.58 MJ/(m³ K). In displacements as large as classical thermal motion's, the cubic forces are 13% of the harmonic ones. The strongest bonds set that figure, which says little of a loosely held atom. Over all the modes, most of which carry little heat, the phonons' widths are on average 76.2% of their frequencies, and would be 20.1% without four-phonon scattering. Four-phonon collisions make 55% of the scattering of those that carry the heat.", "Half of the heat is carried by phonons below 31 cm⁻¹, and nine tenths below 425, in a spectrum that reaches 3103 and whose widest gap runs from 1522 to 2950. Half is carried by free paths of over 0.11 nm, in modes that hold 1.1% of the heat capacity. Half is carried by phonons that are faster than 1.2 km/s, and half by those that live longer than 0.11 ps. These medians follow whichever modes still carry the heat, so more scattering can raise them.", "By frequency, in steps of 200 cm⁻¹ from zero, the shares of the heat are 75, 10, 9, 0, 0 and 5%. By branch, counted from the lowest at each wavevector, the first 6 carry 42, 4, 4, 3, 2 and 1%, and the other 198 together 43%.", "These are the 8 modes with the largest shares of the heat on this mesh of 45 wavevectors, each with its number of equivalent wavevectors, its frequency, speed and lifetime, and their joint share: branch 1 at q = (0, 1/3, 1/5), ×4, 21 cm⁻¹, 1.3 km/s, 1.0 ps, 29.9%; branch 1 at q = (0, 0, 1/5), ×2, 16 cm⁻¹, 0.74 km/s, 0.83 ps, 5.2%; branch 7 at q = (0, 1/3, 0), ×2, 48 cm⁻¹, 1.8 km/s, 0.15 ps, 3.2%; branch 62 at q = (1/3, 1/3, 1/5), ×8, 425 cm⁻¹, 0.92 km/s, 0.17 ps, 2.8%; branch 1 at q = (1/3, 0, 0), ×2, 18 cm⁻¹, 1.4 km/s, 0.07 ps, 2.4%; branch 1 at q = (1/3, 1/3, 0), ×4, 21 cm⁻¹, 1.1 km/s, 0.07 ps, 2.3%; branch 3 at q = (0, 1/3, 1/5), ×4, 31 cm⁻¹, 2.0 km/s, 0.03 ps, 2.2%; branch 2 at q = (0, 1/3, 0), ×2, 14 cm⁻¹, 1.8 km/s, 0.09 ps, 1.9%. The modes nearest Γ also stand for the longer waves that the mesh misses, so their shares, and those of the lowest frequencies, depend on the mesh. The four-phonon rates are sampled at random, so the lifetime and share of a mode that is scattered mostly that way can be far off.", "It would be 1% higher without four-phonon scattering, the same with one isotope of each element, and the same by relaxation times, which treat every collision as resisting the flow. Tunnelling between modes gives 100% of it, or 10 W/(m K), which is left out of the shares of the heat above. In grains of 100 nm, whose walls scatter every phonon, it is 10.2 W/(m K), or 100% as much. That includes 10 W/(m K) of tunnelling, which was calculated again with the walls' scattering added to the modes' widths. Of the heat in those grains, tunnelling aside, half is carried below 31 cm⁻¹ and nine tenths below 425, and the lowest three branches carry 51%. Tunnelling isn't calculated again for the mean values without four-phonon scattering and with one isotope of each element, but is held at 10 W/(m K).", "By the fitted force constants, the lowest optical mode at Γ is 23 cm⁻¹, with 39% of its kinetic energy on C (13% on C3), 29% on O (16% on O1 and 13% on O2), 16% on Na and 11% on H; and the lowest mode of the waves that double the cell, at q = (0, 0, 1/2), is 11 cm⁻¹, with 50% of its kinetic energy on C (20% on C1 and 12% on C3), 20% on O (14% on O1), 16% on H and 11% on Na. Under 40 cm⁻¹ the fit can be off by tens of cm⁻¹, and can hide a weak instability. A mode can be low because its atoms are heavy, so these shares needn't show which atom is held most loosely.", "At 300 K its phonons are strongly damped. Heat then also shifts their frequencies, which is left out, and can change the value by a third or more. The crystal is taken as perfectly ordered, and any mixing of its elements on one kind of site, as in a solid solution, would usually lower the conductivity, and greatly if their masses differ widely. The widths and the four-phonon share may be too high, and the conductivity too low, since the crystal has stiff bonds, with phonons up to 3103 cm⁻¹, and where such bonds swing, as in a molecular ion, this method can overstate four-phonon scattering. Hydrogen's zero-point motion is large, and its effect on the force constants is left out. In our test, r²SCAN gave LiH 1.5 times its measured conductivity, and NaH 3 times a pressed pellet's.", "Its harmonic spectrum, by frozen waves, leaves it unsettled whether any mode is imaginary. The lowest came out at 12i cm⁻¹ at q = (0, 0, 1/2).", "The remaining notes are on the crystal's structure and ground state.", "Its volume ends 7% smaller than in the measured structure from which it began. The calculation leaves out thermal and zero-point expansion."]}, "run_times": {"this_property": ["Drawing of randomly displaced supercells: 16 s on 4 vCPUs (AMD EPYC).", "r²SCAN+rVV10 single point, 74 runs: from 5 s (272 atoms, 1 k-point) to 69 s (340 atoms, 3 k-points) on 16 vCPUs, summing to 29 min.", "r²SCAN DFPT permittivity and Born charges with their ground state (68 atoms, 18 k-points, further k-points of its own for the field's response): 32 s on 16 vCPUs (Intel Xeon).", "phono3py and FourPhonon, phonon Boltzmann transport with three-phonon scattering and randomly sampled four-phonon processes, after a fit of force constants to given forces (68 atoms, 45 three-phonon q-points): 36 min on 32 vCPUs (Intel Xeon).", "Together these used 27 vCPU-hours."]}}